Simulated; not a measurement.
{"formula": "Sc6GeTe5", "space_group": "C2/m", "property": "surface energy and work function", "of": {"face": "(1 3 1)", "termination": "Sc, with Sc4GeTe5 at 0.26 Å beneath it as cut"}, "method": {"name": "r²SCAN on a slab", "program": "dft", "known_error": "In our r²SCAN tests, work functions were 0.2 eV too low on average and up to 0.7 (37 faces of 16 crystals), and five elements' mean surface energies within 21% of measurement; compounds' are untested."}, "notes": ["The surface stress is rough: in our test on one face of a metal, it went from 0.8 to 1.9 N/m with the mesh and the thickness.", "The cut breaks 9.8 Sc–Te (2.93 to 3.12 Å) and 2.0 Sc–Ge (2.66 Å) bonds per nm², for the two new faces together.", "The slab is bare and stoichiometric. A learned potential (PET-OMat) chose its cut and starting positions, from which r²SCAN relaxed it. A reconstruction may have been missed, and no other thickness was tried.", "The values leave out spin–orbit coupling."], "structure": {"cell": {"a": 7.162, "b": 12.394, "c": 7.142, "beta": 109.48}, "sites": [["Sc", "4i", 0.222, 0, 0.7648], ["Sc", "8j", 0.2266, 0.1512, 0.2292], ["Ge", "2a", 0, 0, 0], ["Te", "2d", 0, 0.5, 0.5], ["Te", "4g", 0, 0.335, 0], ["Te", "4h", 0, 0.1746, 0.5]], "relaxed_in": "r²SCAN", "starting_structure": "a calculated one from the Alexandria database", "slab": {"atoms": 48, "thickness_A": 11.7, "surface_cell": {"a": 9.23, "b": 11.68, "gamma": 71.7}}}, "values": {"surface_energy_J_per_m2": 0.48, "work_function_eV": 3.43, "tensile_surface_stress_averaged_over_directions_N_per_m": 1.8, "outer_atoms_move_out_from_slab_middle_A": {"Sc": -0.57}}, "ground_state": {"method": "r²SCAN", "program": "dft", "energy_above_hull_meV_per_atom": 14, "magnetic_order": "none"}, "run_times": {"this_property": ["The learned potential PET-OMat, first guess at the structure, which DFT may not use (12 atoms): 10 s on 4 vCPUs (AMD EPYC).", "The learned potential PET-OMat, screening and relaxations of candidate slabs, 3 runs (at most 112 atoms): from 47 s (1 face) to 4.2 min (17 faces) on 16 vCPUs (AMD EPYC), summing to 6.1 min.", "r²SCAN relaxation in a fixed cell, 2 runs (48 atoms, cell with vacuum, 5 steps): 45 s (15 k-points) and 51 s (16 k-points) on 16 vCPUs (AMD EPYC).", "r²SCAN relaxation in a fixed cell (24 atoms, 36 k-points, cell with vacuum, 5 steps): 2.0 min on 4 vCPUs (AMD EPYC 9R45).", "r²SCAN single point, 3 runs: from 1.9 min (12 atoms, 690 k-points) to 7.2 min (48 atoms, 35 k-points, cell with vacuum) on 4 vCPUs (Intel Xeon), summing to 13 min.", "r²SCAN single point, 3 runs: from 63 s (48 atoms, 30 k-points, cell with vacuum) to 2.7 min (12 atoms, 805 k-points) on 16 vCPUs, summing to 5.2 min.", "Together these used 4.4 vCPU-hours.", "These runs were for 3 cuts of its faces together."]}}